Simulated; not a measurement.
{"formula": "C18H16CdN14O2", "space_group": "P-1", "property": "spin–orbit splittings at the band edges", "method": {"name": "r²SCAN with spin–orbit coupling", "program": "dft", "known_error": "In our tests on 11 semiconductors with no atom heavier than tellurium, r²SCAN's split-off energies were typically 5% under the measured ones (in Carrier and Wei, arXiv:cond-mat/0403409), while its gaps are usually too narrow, and its spin splittings have had only one test against measurement (Sakano et al., arXiv:1205.3005)."}, "notes": ["The bands, and so the gap, were made self-consistent with spin–orbit coupling, with no atom moved.", "The crystal has an inversion, which with time reversal keeps every level twofold, so no band's spins are split.", "Coordinates of k are in the reciprocal axes of the conventional cell.", "The remaining notes are on the crystal's structure and ground state.", "The gap in r²SCAN+rVV10 is typically 20 to 30% too narrow, by our tests."], "values": {"r²SCAN_gap_without_the_coupling_eV": 3.56, "r²SCAN_gap_with_the_coupling_eV": 3.56, "valence_top_at": "zone-boundary point k = (0, 0.5, −0.5)", "conduction_bottom_at": "zone-boundary point k = (0, 0, 0.5)", "valence_spin_splitting_meV": 0, "valence_spin_splitting_coefficient_α_eV_Å": 0, "conduction_spin_splitting_meV": 0, "conduction_spin_splitting_coefficient_α_eV_Å": 0}, "structure": {"cell": {"a": 7.57, "b": 7.835, "c": 8.785, "alpha": 99.75, "beta": 94.99, "gamma": 108.7}, "sites": [["Cd", "1a", 0, 0, 0], ["C", "2i", 0.1252, 0.3573, 0.2963], ["C", "2i", 0.152, 0.2307, 0.4937], ["C", "2i", 0.2632, 0.7318, 0.5141], ["C", "2i", 0.2864, 0.5732, 0.5499], ["C", "2i", 0.3639, 0.901, 0.6111], ["C", "2i", 0.4095, 0.5831, 0.681], ["C", "2i", 0.397, 0.9081, 0.1597], ["C", "2i", 0.4891, 0.9138, 0.7427], ["C", "2i", 0.5089, 0.7527, 0.7767], ["O", "2i", 0.2019, 0.2476, 0.9003], ["N", "2i", 0.0594, 0.1779, 0.2473], ["N", "2i", 0.0759, 0.0969, 0.3718], ["N", "2i", 0.1722, 0.6951, 0.0025], ["N", "2i", 0.1878, 0.398, 0.4522], ["N", "2i", 0.234, 0.8749, 0.0664], ["N", "2i", 0.2927, 0.6227, 0.0533], ["N", "2i", 0.4364, 0.7525, 0.153], ["H", "2i", 0.1329, 0.4565, 0.2235], ["H", "2i", 0.1719, 0.2142, 0.6129], ["H", "2i", 0.1683, 0.7253, 0.4118], ["H", "2i", 0.2277, 0.3755, 0.9556], ["H", "2i", 0.3251, 0.2445, 0.8747], ["H", "2i", 0.3476, 1.0244, 0.5823], ["H", "2i", 0.4304, 0.4602, 0.7077], ["H", "2i", 0.3964, 0.24, 0.1212]], "relaxed_in": "r²SCAN+rVV10", "starting_structure": "a measured one from the Crystallography Open Database"}, "ground_state": {"method": "r²SCAN+rVV10", "program": "dft", "energy_above_hull_meV_per_atom": 238, "magnetic_order": "none"}, "notes_on_the_results": {"notes": ["Without the coupling, neither edge is a threefold level that lies clear of the other bands, so no split-off energy is given."]}, "run_times": {"this_property": ["r²SCAN single point, 2 runs (51 atoms): 10 s (3×3×3 k-mesh) and 22 s (96 k-points) on 16 vCPUs (AMD EPYC).", "r²SCAN single point with band energies, 3 runs (51 atoms, 3×3×3 k-mesh): from 14 s (bands at 30 k-points) to 22 s (bands at 106 k-points) on 16 vCPUs (AMD EPYC), summing to 52 s.", "r²SCAN+SOC single point with band energies (51 atoms, 3×3×3 k-mesh, with a search for the band edges over many further k-points): 23 s on 16 vCPUs (AMD EPYC).", "Together these used 29 vCPU-minutes."]}}